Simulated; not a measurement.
{"material": "Yb₃Si₅ on ZnSe(001)", "family": "semiconductors under one contact", "design": {"semiconductor": "ZnSe", "face": "(001)", "contact": "Yb3Si5"}, "name": "Yb₃Si₅ on ZnSe(001)", "semiconductor": "ZnSe", "semiconductor_face": "(001)", "contact": "Yb3Si5", "contact_structure": "AlB₂ type with ordered vacancies", "contact_space_group": "P-62m", "spin": "none, so any magnetic order is left out", "terminating_element": null, "segregated_element": null, "method": "Periodic cells of alternating semiconductor and contact, each with two interfaces and its own orientation of the contact, which takes the strain. The learned potential PET-MAD chose each cell's endings and arrangement. Our DFT code then relaxed all but the semiconductor's middle in r²SCAN (PAW, 480 eV). A barrier joins r²SCAN's Fermi level to the bulk's HSE06 band edges through the electrostatic potential in that middle, with spin–orbit coupling in the valence edge. It and the interface energy are means of the cell's two interfaces. The interface energy is against the bulk semiconductor and the strained contact, whose strain energy is r²SCAN's, at the chemical potentials given, which are in the middle of any range that is left free, and against the pure element for any added atoms. What any stress in that crystal adds to their difference is taken out. The comparison with measurements doesn't test that strain energy. The interface energy with no reservoir has each cell at the potentials that favour it least, of those that the two crystals allow. A relaxation has settled once its forces are under 0.12 eV/Å and the next step promises under 0.03 eV, or once they are under 0.35 eV/Å and two steps have gained under 0.03 eV.", "check_against_measurements": {"summary": "The calculated electron barriers were compared with 84 published values, for cleanly laid metals and a few silicides on 16 semiconductors, and their difference between two semiconductors under one contact was 0.42 eV off (root mean square), or 0.38 eV without two partly finished cases. Diamond, SiC, GaN and ZnO were then set aside, as their barriers had been 0.6 to 1.2 eV off in separate checks of changing the contact, and on the other eleven it was 0.30 eV off, against 0.58 eV for predicting none, with barriers that were 0.16 eV too low on average, and nearly 0.4 eV on ZnS, ZnTe and CdTe. The difference between two contacts on one III–V crystal was worse than predicting none, and so was that between two nitrides or other such compounds on Si or Ge. On Ge, counting a later comparison, six of the seven contacts that were calculated under 0.35 eV measure 0.49 to 0.60. The ordered alloys, InAs, GaSb, AlSb, AlP, BP, BAs, BeTe, CdSe, the polar faces of CdS, compound contacts on any of these but Si and Ge, hole barriers, interface energies and the effect of changing the face are unchecked.", "properties": {"electron barrier": {"bar": "missed, with an error in a change of 0.42 eV, against a bar of 0.40 and 1.50 for predicting no change, once two partly finished cases are counted", "least_change_taken_as_resolved": "0.45 eV"}}, "failed": {"a barrier's change between two contacts on one III–V crystal": "an error in a change of 0.22 eV, against a bar of 0.40 and 0.17 for predicting no change", "a barrier's change between two nitrides or other such compounds on Si or Ge": "an error in a change of 0.36 eV, against a bar of 0.40 and 0.26 for predicting no change"}}, "notes": ["every interface is clean and at 0 K; the search lets the outer 3 to 4 Å of each crystal mix, which for a reactive metal can take up most or all of the contact, as that may be only 11 Å thick", "the search is short and can miss the lowest arrangement, and the barriers have no image lowering or band bending", "the k-mesh is shifted to leave out the zone's centre, so states at a band's very edge aren't sampled; a negative barrier means that the Fermi level lies in the band, and its size is rough", "VASP supplied the band edges' small steps from the k-mesh to the true extrema, and the spin–orbit shift"], "caution": "Some of these results are doubtful; see the notes after them.", "electron_barrier_eV": 0.73, "hole_barrier_eV": 1.56, "hse06_band_gap_eV": 2.29, "interface_energy_J_per_m2": -0.77, "interface_energy_with_no_reservoir_J_per_m2": 0.18, "values_are": "means over the cells", "cells_without_a_result": 0, "barrier_standard_error_eV": 0.27, "barrier_standard_error_is": "from these cells' scatter", "chemical_potentials_against_the_elements_eV": {"Zn": -0.85, "Se": -0.85, "Yb": -0.79, "Si": -0.47}, "cells": [{"contact_face": "(11-20)", "contact_strains_percent": [4.2, -2.7], "area_angstrom2": 96.3, "formula": "Se55Si40Yb31Zn48", "electron_barrier_eV": 1.01, "hole_barrier_eV": 1.28, "interface_energy_J_per_m2": -0.86, "rough_electron_barriers_at_the_semiconductors_upper_and_lower_faces_from_the_field_in_its_middle_eV": [1.36, 0.65], "k_mesh": [4, 2, 1], "largest_force_eV_per_angstrom": 0.092, "relaxation_settled": false, "thickest_mixed_layer_angstrom": 2.5, "contact_atoms": 71, "contact_atoms_over_3.6_angstrom_from_the_semiconductors": 54, "structure_from_the_learned_potential": {"lattice_angstrom": [[8.015, 0.0, 0.0], [0.0, 12.022, 0.0], [-1.972, -2.069, 41.503]], "species": ["Si", "Si", "Si", "Si", "Si", "Si", "Si", "Si", "Si", "Si", "Yb", "Yb", "Yb", "Yb", "Yb", "Yb", "Se", "Se", "Se", "Se", "Se", "Se", "Zn", "Yb", "Zn", "Zn", "Zn", "Zn", "Zn", "Se", "Se", "Se", "Se", "Se", "Se", "Zn", "Zn", "Zn", "Zn", "Zn", "Zn", "Se", "Se", "Se", "Se", "Se", "Se", "Zn", "Zn", "Zn", "Zn", "Zn", "Zn", "Se", "Se", "Se", "Se", "Se", "Se", "Zn", "Zn", "Zn", "Zn", "Zn", "Zn", "Se", "Se", "Se", "Se", "Se", "Se", "Zn", "Zn", "Zn", "Zn", "Zn", "Zn", "Se", "Se", "Se", "Se", "Se", "Se", "Zn", "Zn", "Zn", "Zn", "Zn", "Zn", "Se", "Se", "Se", "Se", "Se", "Se", "Zn", "Zn", "Zn", "Zn", "Zn", "Zn", "Se", "Se", "Se", "Se", "Se", "Se", "Zn", "Zn", "Zn", "Zn", "Zn", "Zn", "Se", "Se", "Se", "Se", "Se", "Se", "Yb", "Yb", "Yb", "Yb", "Yb", "Yb", "Se", "Si", "Si", "Si", "Si", "Si", "Si", "Si", "Si", "Si", "Si", "Yb", "Yb", "Yb", "Yb", "Yb", "Yb", "Si", "Si", "Si", "Si", "Si", "Si", "Si", "Si", "Si", "Si", "Yb", "Yb", "Yb", "Yb", "Yb", "Yb", "Si", "Si", "Si", "Si", "Si", "Si", "Si", "Si", "Si", "Si", "Yb", "Yb", "Yb", "Yb", "Yb", "Yb"], "cartesian_positions_angstrom": [[1.958, 3.999, -16.125], [5.954, 4.002, -16.12], [1.944, 7.989, -16.033], [5.967, 7.991, -16.029], [1.978, 12.041, -16.019], [5.938, 12.04, -16.008], [1.961, 5.962, -14.849], [1.984, 2.045, -14.838], [5.936, 2.046, -14.835], [5.963, 5.97, -14.842], [3.916, 8.069, -13.657], [7.964, 12.012, -13.628], [7.98, 8.008, -13.617], [3.943, 12.018, -13.486], [7.968, 3.98, -13.478], [3.967, 4.078, -13.457], [6.012, 9.938, -12.485], [1.863, 10.049, -12.439], [0.039, 6.112, -11.376], [7.998, 1.854, -11.365], [4.015, 2.005, -11.349], [4.073, 6.315, -11.274], [4.743, 8.748, -10.509], [7.896, 10.056, -10.003], [1.994, 2.062, -10.012], [6.017, 1.959, -9.946], [1.996, 6.097, -9.924], [6.136, 5.933, -9.905], [3.216, 10.329, -9.802], [6.022, 11.939, -8.57], [1.968, 0.022, -8.556], [2.013, 4.047, -8.553], [1.925, 8.129, -8.528], [6.017, 3.96, -8.513], [6.085, 7.985, -8.492], [0.018, 4.003, -7.134], [3.985, 8.04, -7.107], [4.002, 4.019, -7.115], [4.036, 12.023, -7.094], [7.921, 0.038, -7.042], [0.07, 7.962, -6.979], [4.005, 2.007, -5.693], [4.004, 6.028, -5.696], [4.004, 10.026, -5.682], [0.01, 2.028, -5.67], [-0.002, 5.96, -5.646], [-0.002, 10.028, -5.662], [6.011, 10.018, -4.25], [6.011, 2.004, -4.25], [6.011, 6.011, -4.25], [2.004, 10.018, -4.25], [2.004, 2.004, -4.25], [2.004, 6.011, -4.25], [6.011, 12.022, -2.834], [6.011, 4.007, -2.834], [6.011, 8.014, -2.834], [2.004, 12.022, -2.834], [2.004, 4.007, -2.834], [2.004, 8.014, -2.834], [0.0, 8.014, -1.417], [0.0, 0.0, -1.417], [0.0, 4.007, -1.417], [4.007, 8.014, -1.417], [4.007, 0.0, -1.417], [4.007, 4.007, -1.417], [0.0, 10.018, 0.0], [0.0, 2.004, 0.0], [0.0, 6.011, 0.0], [4.007, 10.018, 0.0], [4.007, 2.004, 0.0], [4.007, 6.011, 0.0], [2.004, 6.011, 1.417], [2.004, 10.018, 1.417], [2.004, 2.004, 1.417], [6.011, 6.011, 1.417], [6.011, 10.018, 1.417], [6.011, 2.004, 1.417], [2.004, 8.014, 2.834], [2.004, 12.022, 2.834], [2.004, 4.007, 2.834], [6.011, 8.014, 2.834], [6.011, 12.022, 2.834], [6.011, 4.007, 2.834], [4.007, 4.007, 4.25], [4.007, 8.014, 4.25], [4.007, 0.0, 4.25], [0.0, 4.007, 4.25], [0.0, 8.014, 4.25], [0.0, 0.0, 4.25], [4.005, 6.019, 5.652], [4.005, 10.018, 5.655], [4.005, 2.0, 5.656], [-0.002, 6.017, 5.667], [-0.002, 10.015, 5.655], [-0.002, 2.001, 5.659], [2.001, 10.012, 7.085], [6.01, 10.012, 7.085], [6.007, 1.996, 7.088], [2.003, 1.995, 7.089], [5.999, 6.041, 7.091], [2.012, 6.04, 7.093], [2.019, 4.017, 8.464], [5.992, 4.019, 8.463], [1.995, 12.006, 8.497], [6.016, 12.006, 8.496], [5.996, 8.034, 8.525], [2.013, 8.034, 8.526], [4.007, 11.945, 9.901], [-0.001, 4.068, 9.852], [4.007, 3.98, 9.917], [-0.001, 12.028, 9.95], [-0.002, 8.038, 9.946], [4.006, 8.03, 9.994], [8.004, 2.083, 11.228], [4.001, 1.926, 11.292], [3.998, 5.976, 11.318], [8.005, 6.022, 11.319], [8.005, 10.03, 11.382], [4.0, 10.043, 11.451], [1.997, 2.163, 13.315], [6.002, 2.157, 13.322], [5.993, 6.016, 13.406], [2.003, 6.017, 13.407], [1.956, 9.922, 13.523], [6.041, 9.928, 13.526], [0.003, 0.247, 14.371], [8.007, 4.022, 14.71], [3.996, 3.985, 14.751], [8.003, 7.877, 14.848], [3.997, 7.921, 14.814], [3.995, 1.894, 15.863], [7.995, 2.084, 15.965], [3.997, 10.01, 15.912], [3.992, 5.917, 16.036], [7.998, 5.893, 16.063], [8.001, 9.77, 16.139], [6.037, -0.104, 17.022], [1.951, -0.103, 17.02], [5.975, 3.942, 17.159], [2.01, 3.942, 17.158], [5.952, 7.918, 17.21], [2.035, 7.92, 17.209], [8.002, 1.918, 18.314], [3.992, 1.926, 18.283], [8.002, 6.034, 18.414], [3.994, 5.995, 18.408], [8.004, 9.734, 18.476], [3.998, 9.882, 18.326], [7.996, 3.974, 19.527], [3.988, 3.941, 19.521], [7.995, 11.87, 19.474], [3.988, 11.917, 19.459], [5.99, 6.0, 20.705], [1.991, 5.999, 20.706], [5.97, 9.883, 20.7], [2.013, 9.882, 20.699], [6.007, 1.921, 20.73], [1.974, 1.921, 20.73], [7.997, 7.948, 21.906], [3.99, 7.941, 21.922], [7.999, -0.046, 21.858], [3.994, -0.026, 21.854], [8.001, 3.902, 21.895], [3.996, 3.874, 21.893], [7.997, 9.957, 23.101], [3.986, 9.961, 23.108], [7.989, 5.937, 23.104], [3.989, 5.923, 23.101], [5.993, -0.008, 24.232], [1.986, 0.002, 24.214], [5.994, 3.861, 24.232], [1.985, 3.871, 24.228], [5.989, 7.956, 24.383], [1.984, 7.942, 24.376]]}, "structure_relaxed_in_r2scan": {"lattice_angstrom": [[8.015, 0.0, 0.0], [0.0, 12.022, 0.0], [-1.977, -2.064, 40.884]], "species": ["Si", "Si", "Si", "Si", "Si", "Si", "Si", "Si", "Si", "Si", "Yb", "Yb", "Yb", "Yb", "Yb", "Yb", "Se", "Se", "Se", "Se", "Se", "Se", "Zn", "Yb", "Zn", "Zn", "Zn", "Zn", "Zn", "Se", "Se", "Se", "Se", "Se", "Se", "Zn", "Zn", "Zn", "Zn", "Zn", "Zn", "Se", "Se", "Se", "Se", "Se", "Se", "Zn", "Zn", "Zn", "Zn", "Zn", "Zn", "Se", "Se", "Se", "Se", "Se", "Se", "Zn", "Zn", "Zn", "Zn", "Zn", "Zn", "Se", "Se", "Se", "Se", "Se", "Se", "Zn", "Zn", "Zn", "Zn", "Zn", "Zn", "Se", "Se", "Se", "Se", "Se", "Se", "Zn", "Zn", "Zn", "Zn", "Zn", "Zn", "Se", "Se", "Se", "Se", "Se", "Se", "Zn", "Zn", "Zn", "Zn", "Zn", "Zn", "Se", "Se", "Se", "Se", "Se", "Se", "Zn", "Zn", "Zn", "Zn", "Zn", "Zn", "Se", "Se", "Se", "Se", "Se", "Se", "Yb", "Yb", "Yb", "Yb", "Yb", "Yb", "Se", "Si", "Si", "Si", "Si", "Si", "Si", "Si", "Si", "Si", "Si", "Yb", "Yb", "Yb", "Yb", "Yb", "Yb", "Si", "Si", "Si", "Si", "Si", "Si", "Si", "Si", "Si", "Si", "Yb", "Yb", "Yb", "Yb", "Yb", "Yb", "Si", "Si", "Si", "Si", "Si", "Si", "Si", "Si", "Si", "Si", "Yb", "Yb", "Yb", "Yb", "Yb", "Yb"], "cartesian_positions_angstrom": [[1.97, 4.011, -16.073], [5.964, 4.016, -16.077], [1.961, 8.056, -15.766], [5.969, 8.055, -15.772], [1.98, 11.995, -15.773], [5.952, 11.996, -15.759], [1.978, 5.96, -14.683], [1.987, 2.061, -14.686], [5.956, 2.066, -14.685], [5.973, 5.966, -14.686], [3.938, 8.014, -13.539], [7.975, 12.094, -13.532], [7.991, 7.952, -13.515], [3.951, 12.066, -13.418], [7.981, 3.997, -13.518], [3.981, 4.054, -13.504], [6.071, 9.931, -12.47], [1.812, 10.083, -12.398], [0.041, 6.052, -11.388], [7.999, 1.937, -11.389], [4.016, 2.037, -11.379], [4.082, 6.259, -11.29], [4.794, 8.881, -10.496], [7.819, 10.061, -9.959], [1.999, 2.053, -10.024], [6.015, 1.97, -9.969], [2.013, 6.073, -9.952], [6.125, 5.918, -9.927], [2.96, 10.182, -10.002], [6.044, 11.947, -8.591], [1.974, -0.024, -8.609], [2.019, 4.036, -8.547], [1.9, 8.122, -8.56], [6.014, 3.959, -8.507], [6.091, 7.987, -8.52], [0.021, 4.0, -7.144], [3.974, 8.044, -7.143], [4.001, 4.008, -7.107], [4.039, 11.999, -7.144], [7.95, 0.049, -7.078], [0.057, 7.98, -6.981], [4.006, 1.983, -5.704], [4.002, 6.036, -5.706], [4.006, 10.02, -5.694], [0.012, 2.022, -5.675], [-0.002, 5.969, -5.656], [-0.002, 10.041, -5.667], [6.011, 10.018, -4.25], [6.011, 2.004, -4.25], [6.011, 6.011, -4.25], [2.004, 10.018, -4.25], [2.004, 2.004, -4.25], [2.004, 6.011, -4.25], [6.011, 12.022, -2.834], [6.011, 4.007, -2.834], [6.011, 8.014, -2.834], [2.004, 12.022, -2.834], [2.004, 4.007, -2.834], [2.004, 8.014, -2.834], [0.0, 8.014, -1.417], [0.0, 0.0, -1.417], [0.0, 4.007, -1.417], [4.007, 8.014, -1.417], [4.007, 0.0, -1.417], [4.007, 4.007, -1.417], [0.0, 10.018, 0.0], [0.0, 2.004, 0.0], [0.0, 6.011, 0.0], [4.007, 10.018, 0.0], [4.007, 2.004, 0.0], [4.007, 6.011, 0.0], [2.004, 6.011, 1.417], [2.004, 10.018, 1.417], [2.004, 2.004, 1.417], [6.011, 6.011, 1.417], [6.011, 10.018, 1.417], [6.011, 2.004, 1.417], [2.004, 8.014, 2.834], [2.004, 12.022, 2.834], [2.004, 4.007, 2.834], [6.011, 8.014, 2.834], [6.011, 12.022, 2.834], [6.011, 4.007, 2.834], [4.007, 4.007, 4.25], [4.007, 8.014, 4.25], [4.007, 0.0, 4.25], [0.0, 4.007, 4.25], [0.0, 8.014, 4.25], [0.0, 0.0, 4.25], [4.005, 6.017, 5.688], [4.005, 10.016, 5.69], [4.005, 2.002, 5.689], [-0.002, 6.016, 5.701], [-0.002, 10.016, 5.692], [-0.002, 2.002, 5.693], [2.001, 10.012, 7.142], [6.008, 10.012, 7.142], [6.006, 2.0, 7.142], [2.003, 2.0, 7.142], [6.0, 6.028, 7.148], [2.01, 6.028, 7.149], [2.013, 4.011, 8.562], [5.993, 4.011, 8.562], [2.001, 12.012, 8.577], [6.005, 12.012, 8.577], [6.0, 8.026, 8.601], [2.006, 8.026, 8.601], [4.003, 11.98, 10.024], [-0.005, 4.056, 9.984], [4.003, 3.995, 10.036], [-0.005, 12.028, 10.027], [-0.005, 8.023, 10.056], [4.002, 8.026, 10.079], [8.007, 2.053, 11.388], [4.0, 1.945, 11.474], [3.999, 5.991, 11.471], [8.006, 6.014, 11.482], [8.006, 10.035, 11.498], [4.0, 10.041, 11.564], [1.967, 2.133, 13.431], [6.031, 2.133, 13.432], [5.985, 5.975, 13.512], [2.011, 5.975, 13.512], [1.958, 9.833, 13.553], [6.039, 9.834, 13.554], [-0.008, 0.145, 14.463], [8.005, 4.003, 14.658], [3.998, 3.965, 14.705], [8.005, 7.876, 14.714], [3.997, 7.923, 14.724], [3.996, 1.878, 15.798], [8.002, 2.089, 15.935], [3.996, 10.016, 15.834], [3.996, 5.926, 15.978], [8.003, 5.914, 15.992], [8.003, 9.757, 16.057], [6.039, -0.114, 17.015], [1.952, -0.114, 17.015], [5.985, 3.96, 17.075], [2.006, 3.96, 17.075], [5.961, 7.928, 17.019], [2.03, 7.929, 17.019], [8.004, 1.939, 18.236], [3.995, 1.94, 18.165], [8.003, 6.118, 18.333], [3.995, 6.061, 18.33], [8.002, 9.685, 18.379], [3.996, 9.83, 18.229], [8.0, 4.009, 19.367], [3.995, 3.964, 19.378], [8.001, 11.872, 19.33], [3.994, 11.913, 19.32], [5.993, 5.901, 20.553], [1.994, 5.9, 20.553], [5.98, 9.994, 20.53], [2.008, 9.992, 20.527], [6.003, 1.93, 20.476], [1.986, 1.931, 20.477], [7.999, 7.955, 21.477], [3.994, 7.952, 21.502], [8.001, 0.053, 21.685], [3.995, 0.057, 21.679], [8.0, 3.823, 21.712], [3.997, 3.798, 21.726], [8.002, 9.949, 22.756], [3.993, 9.95, 22.768], [7.999, 5.964, 22.771], [3.996, 5.949, 22.765], [5.998, -0.1, 23.94], [1.991, -0.096, 23.929], [6.003, 3.993, 23.952], [1.988, 3.996, 23.941], [5.995, 7.96, 23.91], [1.989, 7.953, 23.892]]}}, {"contact_face": "(11-20)", "contact_strains_percent": [4.2, -2.7], "area_angstrom2": 96.3, "formula": "Se54Si40Yb32Zn48", "electron_barrier_eV": 0.46, "hole_barrier_eV": 1.83, "interface_energy_J_per_m2": -0.69, "k_mesh": [4, 2, 1], "largest_force_eV_per_angstrom": 0.098, "relaxation_settled": false, "thickest_mixed_layer_angstrom": 2.5, "contact_atoms": 72, "contact_atoms_over_3.6_angstrom_from_the_semiconductors": 54, "structure_from_the_learned_potential": {"lattice_angstrom": [[0.0, 8.015, 0.0], [-12.022, 0.0, 0.0], [1.918, -1.986, 41.663]], "species": ["Si", "Si", "Si", "Si", "Si", "Si", "Si", "Si", "Si", "Si", "Yb", "Yb", "Yb", "Yb", "Yb", "Yb", "Se", "Se", "Se", "Se", "Se", "Se", "Zn", "Zn", "Zn", "Zn", "Yb", "Zn", "Zn", "Se", "Se", "Se", "Se", "Se", "Se", "Zn", "Zn", "Zn", "Zn", "Zn", "Zn", "Se", "Se", "Se", "Se", "Se", "Se", "Zn", "Zn", "Zn", "Zn", "Zn", "Zn", "Se", "Se", "Se", "Se", "Se", "Se", "Zn", "Zn", "Zn", "Zn", "Zn", "Zn", "Se", "Se", "Se", "Se", "Se", "Se", "Zn", "Zn", "Zn", "Zn", "Zn", "Zn", "Se", "Se", "Se", "Se", "Se", "Se", "Zn", "Zn", "Zn", "Zn", "Zn", "Zn", "Se", "Se", "Se", "Se", "Se", "Se", "Zn", "Zn", "Zn", "Zn", "Zn", "Zn", "Se", "Se", "Se", "Se", "Se", "Se", "Zn", "Yb", "Zn", "Zn", "Zn", "Zn", "Zn", "Se", "Se", "Se", "Se", "Se", "Se", "Yb", "Yb", "Yb", "Yb", "Yb", "Yb", "Si", "Si", "Si", "Si", "Si", "Si", "Si", "Si", "Si", "Si", "Yb", "Yb", "Yb", "Yb", "Yb", "Yb", "Si", "Si", "Si", "Si", "Si", "Si", "Si", "Si", "Si", "Si", "Yb", "Yb", "Yb", "Yb", "Yb", "Yb", "Si", "Si", "Si", "Si", "Si", "Si", "Si", "Si", "Si", "Si", "Yb", "Yb", "Yb", "Yb", "Yb", "Yb"], "cartesian_positions_angstrom": [[-11.783, 1.996, -16.318], [-11.788, 6.003, -16.128], [-3.769, 1.995, -16.082], [-7.823, 1.994, -16.006], [-3.784, 6.003, -15.978], [-7.783, 6.001, -15.927], [-1.702, 1.996, -15.086], [-9.899, 1.999, -14.922], [-1.717, 6.002, -14.84], [-9.848, 6.004, -14.802], [-3.612, 3.942, -13.587], [-3.613, 0.052, -13.584], [-7.855, 3.923, -13.508], [-7.858, 0.072, -13.507], [-11.81, 0.036, -13.527], [-11.808, 3.956, -13.522], [-5.6, 1.999, -12.44], [-1.698, 2.0, -12.046], [-9.015, 2.0, -11.504], [-7.924, 6.005, -11.435], [-3.973, 6.003, -11.467], [-11.932, 6.009, -11.388], [-7.001, 1.992, -10.211], [-5.968, 6.01, -10.053], [-1.943, 6.012, -10.052], [-9.93, 6.012, -10.006], [-3.868, 2.01, -9.942], [-0.708, 2.002, -9.76], [-10.411, 2.006, -9.554], [-6.026, 3.909, -8.701], [-6.026, 0.095, -8.7], [-2.021, 4.016, -8.558], [-2.024, 8.009, -8.561], [-9.977, 4.115, -8.414], [-9.975, 7.908, -8.415], [-4.017, 4.017, -7.1], [-12.019, 7.993, -7.065], [-4.015, 8.01, -7.099], [-12.018, 4.036, -7.06], [-7.967, 4.01, -7.07], [-7.966, -0.003, -7.069], [-7.971, 6.011, -5.669], [-7.994, 2.003, -5.676], [-4.035, 6.012, -5.707], [-4.016, 2.005, -5.698], [-12.047, 6.014, -5.641], [-12.028, 2.005, -5.685], [-6.011, 2.004, -4.25], [-6.011, 6.011, -4.25], [-2.004, 2.004, -4.25], [-2.004, 6.011, -4.25], [-10.018, 2.004, -4.25], [-10.018, 6.011, -4.25], [-6.011, 4.007, -2.834], [-6.011, 8.014, -2.834], [-2.004, 4.007, -2.834], [-2.004, 8.014, -2.834], [-10.018, 4.007, -2.834], [-10.018, 8.014, -2.834], [-4.007, 8.014, -1.417], [-4.007, 4.007, -1.417], [0.0, 8.014, -1.417], [0.0, 4.007, -1.417], [-8.014, 8.014, -1.417], [-8.014, 4.007, -1.417], [-4.007, 2.004, 0.0], [-4.007, 6.011, 0.0], [0.0, 2.004, 0.0], [-12.022, 6.011, 0.0], [-8.014, 2.004, 0.0], [-8.014, 6.011, 0.0], [-2.004, 6.011, 1.417], [-2.004, 2.004, 1.417], [-10.018, 6.011, 1.417], [-10.018, 2.004, 1.417], [-6.011, 6.011, 1.417], [-6.011, 2.004, 1.417], [-2.004, 8.014, 2.834], [-2.004, 4.007, 2.834], [-10.018, 8.014, 2.834], [-10.018, 4.007, 2.834], [-6.011, 8.014, 2.834], [-6.011, 4.007, 2.834], [0.0, 4.007, 4.25], [0.0, 8.014, 4.25], [-8.014, 4.007, 4.25], [-8.014, 8.014, 4.25], [-4.007, 4.007, 4.25], [-4.007, 8.014, 4.25], [0.019, 6.011, 5.691], [0.057, 1.995, 5.667], [-8.041, 6.017, 5.679], [-8.104, 2.004, 5.64], [-3.997, 6.012, 5.686], [-3.98, 2.005, 5.679], [-6.089, 1.908, 6.918], [-1.912, 2.097, 7.045], [-6.024, 6.045, 7.047], [-1.984, 5.968, 7.091], [-10.017, 6.018, 7.158], [-10.027, 1.994, 7.19], [-6.145, 3.932, 8.39], [-1.942, 0.022, 8.513], [-5.975, 0.07, 8.508], [-10.091, 4.01, 8.588], [-2.009, 4.001, 8.586], [-9.964, 8.007, 8.616], [-3.791, 6.974, 9.762], [-4.014, 2.158, 9.778], [-8.096, 3.897, 9.947], [-11.978, -0.005, 10.042], [-7.939, 0.026, 10.052], [-0.036, 4.008, 10.1], [-5.26, 5.242, 10.29], [-7.67, 5.918, 11.361], [-0.067, 1.958, 11.478], [-7.871, 2.03, 11.489], [-11.975, 6.059, 11.502], [-3.891, 0.096, 12.015], [-4.078, 4.021, 12.08], [-2.06, 6.034, 13.555], [-9.818, 5.962, 13.563], [-9.984, 1.955, 13.593], [-2.066, 2.023, 13.608], [-5.799, 2.017, 13.614], [-5.744, 6.065, 13.633], [-11.968, 4.021, 14.863], [-7.849, 8.01, 14.874], [-3.925, 0.026, 15.136], [-3.849, 4.021, 15.137], [-9.888, 4.001, 16.008], [-9.921, 8.0, 16.019], [-1.82, 0.009, 16.095], [-5.953, 4.021, 16.101], [-1.843, 4.021, 16.245], [-5.938, 0.017, 16.249], [-7.906, 5.993, 17.258], [-7.91, 2.03, 17.253], [-11.887, 6.036, 17.243], [-11.887, 1.988, 17.248], [-3.887, 6.025, 17.421], [-3.886, 2.015, 17.426], [-9.873, 0.004, 18.459], [-9.92, 4.013, 18.448], [-1.924, 0.009, 18.506], [-1.922, 4.018, 18.568], [-5.847, 8.02, 18.578], [-5.844, 4.012, 18.512], [-7.878, 0.011, 19.691], [-7.877, 4.017, 19.66], [-11.917, 0.01, 19.657], [-11.914, 4.019, 19.675], [-1.943, 6.024, 20.85], [-1.941, 2.011, 20.848], [-5.834, 6.006, 20.862], [-5.834, 2.025, 20.862], [-9.888, 6.014, 20.912], [-9.889, 2.016, 20.911], [-3.902, 0.009, 22.05], [-3.887, 4.015, 22.085], [-7.944, 0.008, 22.079], [-7.915, 4.015, 22.055], [-11.852, 8.019, 22.039], [-11.863, 4.013, 22.046], [-1.888, 0.014, 23.224], [-1.888, 4.02, 23.279], [-5.894, 0.011, 23.272], [-5.873, 4.018, 23.312], [-7.912, 5.986, 24.396], [-7.912, 2.049, 24.395], [-11.833, 5.98, 24.353], [-11.832, 2.054, 24.351], [-3.88, 6.026, 24.562], [-3.88, 2.01, 24.562]]}, "structure_relaxed_in_r2scan": {"lattice_angstrom": [[0.0, 8.015, 0.0], [-12.022, 0.0, 0.0], [1.969, -1.989, 41.015]], "species": ["Si", "Si", "Si", "Si", "Si", "Si", "Si", "Si", "Si", "Si", "Yb", "Yb", "Yb", "Yb", "Yb", "Yb", "Se", "Se", "Se", "Se", "Se", "Se", "Zn", "Zn", "Zn", "Zn", "Yb", "Zn", "Zn", "Se", "Se", "Se", "Se", "Se", "Se", "Zn", "Zn", "Zn", "Zn", "Zn", "Zn", "Se", "Se", "Se", "Se", "Se", "Se", "Zn", "Zn", "Zn", "Zn", "Zn", "Zn", "Se", "Se", "Se", "Se", "Se", "Se", "Zn", "Zn", "Zn", "Zn", "Zn", "Zn", "Se", "Se", "Se", "Se", "Se", "Se", "Zn", "Zn", "Zn", "Zn", "Zn", "Zn", "Se", "Se", "Se", "Se", "Se", "Se", "Zn", "Zn", "Zn", "Zn", "Zn", "Zn", "Se", "Se", "Se", "Se", "Se", "Se", "Zn", "Zn", "Zn", "Zn", "Zn", "Zn", "Se", "Se", "Se", "Se", "Se", "Se", "Zn", "Yb", "Zn", "Zn", "Zn", "Zn", "Zn", "Se", "Se", "Se", "Se", "Se", "Se", "Yb", "Yb", "Yb", "Yb", "Yb", "Yb", "Si", "Si", "Si", "Si", "Si", "Si", "Si", "Si", "Si", "Si", "Yb", "Yb", "Yb", "Yb", "Yb", "Yb", "Si", "Si", "Si", "Si", "Si", "Si", "Si", "Si", "Si", "Si", "Yb", "Yb", "Yb", "Yb", "Yb", "Yb", "Si", "Si", "Si", "Si", "Si", "Si", "Si", "Si", "Si", "Si", "Yb", "Yb", "Yb", "Yb", "Yb", "Yb"], "cartesian_positions_angstrom": [[-11.812, 2.0, -16.352], [-11.823, 6.005, -16.07], [-3.898, 1.999, -15.776], [-7.825, 1.999, -15.711], [-3.9, 6.006, -15.704], [-7.787, 6.006, -15.657], [-1.71, 1.997, -14.966], [-10.001, 1.998, -14.756], [-1.759, 6.005, -14.699], [-9.914, 6.006, -14.616], [-3.575, 3.935, -13.5], [-3.574, 0.063, -13.498], [-7.997, 3.922, -13.413], [-7.998, 0.076, -13.413], [-11.895, 0.003, -13.589], [-11.895, 3.995, -13.587], [-5.531, 1.999, -12.393], [-1.746, 2.001, -12.082], [-8.923, 2.0, -11.466], [-7.907, 6.007, -11.441], [-3.953, 6.006, -11.48], [-11.927, 6.008, -11.436], [-6.895, 2.0, -10.227], [-5.942, 6.009, -10.057], [-1.922, 6.01, -10.088], [-9.937, 6.01, -10.032], [-3.833, 2.005, -9.934], [-0.75, 2.003, -9.768], [-10.476, 2.003, -9.609], [-5.988, 3.906, -8.684], [-5.988, 0.097, -8.684], [-2.03, 4.005, -8.574], [-2.03, 8.015, -8.575], [-9.947, 4.108, -8.435], [-9.947, 7.912, -8.436], [-4.006, 4.016, -7.108], [-11.991, 7.995, -7.108], [-4.006, 8.005, -7.108], [-11.99, 4.026, -7.107], [-7.956, 4.012, -7.09], [-7.956, -0.007, -7.09], [-7.968, 6.01, -5.662], [-7.99, 2.003, -5.676], [-4.029, 6.01, -5.701], [-4.011, 2.003, -5.691], [-12.044, 6.011, -5.657], [-12.027, 2.003, -5.69], [-6.011, 2.004, -4.25], [-6.011, 6.011, -4.25], [-2.004, 2.004, -4.25], [-2.004, 6.011, -4.25], [-10.018, 2.004, -4.25], [-10.018, 6.011, -4.25], [-6.011, 4.007, -2.834], [-6.011, 8.014, -2.834], [-2.004, 4.007, -2.834], [-2.004, 8.014, -2.834], [-10.018, 4.007, -2.834], [-10.018, 8.014, -2.834], [-4.007, 8.014, -1.417], [-4.007, 4.007, -1.417], [0.0, 8.014, -1.417], [0.0, 4.007, -1.417], [-8.014, 8.014, -1.417], [-8.014, 4.007, -1.417], [-4.007, 2.004, 0.0], [-4.007, 6.011, 0.0], [0.0, 2.004, 0.0], [-12.022, 6.011, 0.0], [-8.014, 2.004, 0.0], [-8.014, 6.011, 0.0], [-2.004, 6.011, 1.417], [-2.004, 2.004, 1.417], [-10.018, 6.011, 1.417], [-10.018, 2.004, 1.417], [-6.011, 6.011, 1.417], [-6.011, 2.004, 1.417], [-2.004, 8.014, 2.834], [-2.004, 4.007, 2.834], [-10.018, 8.014, 2.834], [-10.018, 4.007, 2.834], [-6.011, 8.014, 2.834], [-6.011, 4.007, 2.834], [0.0, 4.007, 4.25], [0.0, 8.014, 4.25], [-8.014, 4.007, 4.25], [-8.014, 8.014, 4.25], [-4.007, 4.007, 4.25], [-4.007, 8.014, 4.25], [0.014, 6.007, 5.721], [0.065, 2.006, 5.684], [-8.033, 6.014, 5.714], [-8.091, 2.005, 5.67], [-4.003, 6.011, 5.716], [-3.993, 2.007, 5.69], [-6.085, 1.989, 7.008], [-1.918, 2.048, 7.063], [-6.02, 6.039, 7.144], [-1.993, 5.995, 7.163], [-10.018, 6.012, 7.228], [-10.018, 2.002, 7.263], [-6.081, 3.946, 8.524], [-1.938, 0.072, 8.552], [-6.042, 0.09, 8.578], [-10.058, 4.011, 8.686], [-2.001, 3.951, 8.639], [-9.969, 8.01, 8.686], [-3.944, 7.178, 9.79], [-4.035, 2.053, 9.852], [-8.034, 4.001, 10.126], [-11.989, 0.006, 10.138], [-7.983, 0.003, 10.235], [-0.006, 4.004, 10.248], [-4.158, 4.942, 9.847], [-7.853, 5.954, 11.591], [-0.055, 1.947, 11.63], [-7.848, 2.063, 11.611], [-12.067, 6.069, 11.61], [-3.93, 0.118, 12.089], [-4.03, 3.949, 12.102], [-2.139, 5.984, 13.641], [-9.946, 6.02, 13.668], [-9.945, 2.006, 13.679], [-2.121, 2.045, 13.692], [-5.756, 1.978, 13.694], [-5.732, 6.066, 13.644], [-11.979, 4.015, 14.848], [-7.88, 8.014, 14.851], [-3.935, 0.006, 15.101], [-3.897, 4.016, 15.108], [-9.892, 4.014, 15.946], [-9.95, 8.02, 15.966], [-1.793, 0.006, 16.004], [-6.033, 4.021, 16.018], [-1.876, 4.015, 16.21], [-5.952, 0.008, 16.209], [-7.915, 6.034, 17.234], [-7.917, 1.996, 17.233], [-11.918, 6.004, 17.219], [-11.918, 2.027, 17.221], [-3.912, 6.021, 17.26], [-3.913, 2.009, 17.267], [-9.895, 0.008, 18.34], [-9.923, 4.015, 18.326], [-1.982, 0.007, 18.392], [-2.029, 4.016, 18.531], [-5.792, 8.021, 18.537], [-5.825, 4.017, 18.405], [-7.897, 0.008, 19.584], [-7.875, 4.016, 19.525], [-11.947, 0.008, 19.506], [-11.935, 4.016, 19.537], [-1.842, 6.031, 20.699], [-1.84, 2.002, 20.701], [-5.966, 6.007, 20.722], [-5.968, 2.024, 20.723], [-9.906, 6.01, 20.654], [-9.906, 2.022, 20.655], [-3.912, 0.01, 21.638], [-3.899, 4.016, 21.65], [-8.081, 0.008, 21.961], [-8.008, 4.016, 21.886], [-11.772, 8.023, 21.858], [-11.801, 4.016, 21.877], [-1.905, 0.009, 22.904], [-1.92, 4.017, 22.94], [-5.896, 0.008, 22.947], [-5.86, 4.015, 22.978], [-7.795, 5.981, 24.111], [-7.794, 2.051, 24.112], [-11.948, 5.979, 24.041], [-11.949, 2.053, 24.042], [-3.886, 6.026, 24.075], [-3.886, 2.007, 24.074]]}}], "notes_on_the_results": {"notes": ["in cells 1 and 2 the two interfaces together are rich in the semiconductor's anions, as the search could choose among a face's endings and add atoms; a real contact with fewer to draw on could have another barrier", "the relaxation of cells 1 and 2 stopped before it had settled, so those values aren't a fully relaxed interface's", "in all of its cells the two crystals have mixed, so the interface isn't abrupt: the barrier there is that of the mixed layer found, and not of the contact's own crystal and face, and the interface energy includes the heat of that reaction, as far as this thin cell and short search let it go", "the search could add or remove atoms at the chemical potentials given, as if from a reservoir, and the interface energy includes what that gained; had the two crystals been their only source, with pure elements left over, the same cells would give 0.18 J/m², or less if those elements reacted in turn", "the learned potential has this contact's own cell up to 6% from r²SCAN's, so its choice of cells is less sure", "the calculated gap is 0.2 to 0.4 eV narrower than the measured one"]}, "run_times": ["structure search with the learned potential PET-MAD, 2 runs (174 atoms): 760 to 839 s each on 16 vCPUs (AMD EPYC).", "r²SCAN relaxation in our DFT code, 2 runs (174 atoms): 4,617 to 5,452 s each on 16 vCPUs (AMD EPYC).", "r²SCAN single point in our DFT code, 2 runs (174 atoms): 727 to 1,345 s each on 60 vCPUs (AMD EPYC, Intel Xeon).", "r²SCAN relaxation of the bulk contact, strained and unstrained, in our DFT code, 2 runs (8 atoms): 115 to 116 s each on 4 vCPUs (AMD EPYC)."]}